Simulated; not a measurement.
{"formula": "CrSnF4", "space_group": "C2/c", "property": "relaxed structure and formation energy", "method": {"name": "r²SCAN+U (U = 1 eV on Cr)", "program": "dft", "known_error": "On oxides and halides with a U in our tests, it missed measured formation enthalpies by 0.03 eV per atom and volumes by 1% on average. Its competing phases and elements may have used any of our builds. Put on one zero, their energies agreed within 0.13 meV per atom in nine of ten, but about one magnetic run in fifty ended in another state."}, "notes": ["A learned potential took the relaxation's first steps, and DFT finished it. No distortion of lower symmetry was looked for, except any that an order of spins or orbitals brings, so the crystal may be unstable against one.", "The values with spin–orbit coupling rest on a further run, with no atom moved and the spins started along c. All the others leave it out.", "The hull is built from a list of measured and predicted phases of these elements, in the same method. Most of those were relaxed by a learned potential and then loosely by DFT, which in a few left the potential's cell as it was.", "The energies of the metals with a U, and of O₂, F₂ and Cl₂, each have a shift that is fitted to measured formation enthalpies.", "In our tests on fluorides of Cr and Co, the method favoured the metal's higher valence by about 0.2 eV per metal atom, which bears on the energy above the hull.", "A label such as F1 counts that element's sites, in the structure's order.", "The formation energy is relative to Cr's fitted energy, grey Sn and F₂'s fitted energy.", "In our tests on five chlorides and bromides, the gap in r²SCAN with a U was up to 1.5 eV too narrow. We have tested no fluoride, whose gap may be several eV too narrow.", "r²SCAN+U can choose the wrong magnetic order, or give one to a crystal that really has none."], "caution": "Some of these results are doubtful; see the notes after them.", "values": {"formation_energy_eV_per_atom": -2.476, "energy_above_hull_meV_per_atom": 159, "band_gap_eV": 1.65, "gap_is_direct": false, "least_direct_gap_eV": 1.91, "density_g_per_cm3": 4.67, "volume_Å3_per_atom": 14.62, "magnetic_order": "ferromagnetic", "kind_of_order_is_decided_in_this_method": true, "net_moment_μB_per_formula_unit": 4.0, "formation_energy_with_spin_orbit_eV_per_atom": -2.469, "band_gap_with_spin_orbit_eV": 1.63, "dimensions_of_bonding": 3, "is_polar": false, "nearest_neighbours_Å": {"Cr–F": 2.0, "Sn–F": 2.43}, "neighbours": {"Cr": "6 F (2 at 2.00, 2 at 2.01 and 2 at 2.46 Å)", "Sn": "8 F at 2.43 to 2.68 Å", "F1": "1 Cr at 2.00 Å and 2 Sn at 2.43 and 2.45 Å", "F2": "2 Cr at 2.01 and 2.46 Å and 2 Sn at 2.50 and 2.68 Å"}, "shortest_distances_of_other_pairs_Å": {"Cr–Cr": 3.59, "Cr–Sn": 3.63, "Sn–Sn": 3.91}, "lowest_mixture_of_other_formulas": [{"formula": "CrF3", "space_group": "R-3c", "share_of_atoms": 0.667, "formation_energy_eV_per_atom": -3.044, "structure_is_from": "the Materials Project"}, {"formula": "SnF2", "space_group": "Pbcn", "share_of_atoms": 0.25, "formation_energy_eV_per_atom": -2.42, "structure_is_from": "our own calculations"}, {"formula": "Sn", "share_of_atoms": 0.083}], "energy_above_that_mixture_meV_per_atom": 159}, "structure": {"cell": {"a": 7.226, "b": 11.139, "c": 5.524, "beta": 127.89}, "sites": [["Cr", "4e", 0, 0.1029, 0.25], ["Sn", "4e", 0, 0.6322, 0.25], ["F", "8f", 0.157, 0.225, 0.1655], ["F", "8f", 0.2161, 0.0164, 0.7675]], "relaxed_in": "r²SCAN+U (U = 1 eV on Cr)", "before_relaxation": {"source": "a calculated one from the Alexandria database", "space_group": "C2/c", "cell": {"a": 7.345, "b": 11.393, "c": 5.604, "beta": 128.46}, "sites": [["Cr", "4e", 0, 0.1007, 0.25], ["Sn", "4e", 0, 0.6331, 0.25], ["F", "8f", 0.1558, 0.2226, 0.1634], ["F", "8f", 0.2224, 0.017, 0.7686]]}}, "notes_on_the_results": {"notes": ["Through its 6 F, Cr shares edges with 2 Cr and 4 Sn, and corners with 4 Sn. Through its 8 F, Sn shares edges with 4 Cr and 4 Sn, and corners with 4 Cr.", "Another structure of this formula, one from Alexandria in space group C2/c too but with its atoms arranged differently, lies 76 meV per atom below the crystal. That structure has a formation energy of −2.552 eV per atom and 14.4 Å³ per atom, and is listed with 12 atoms in its primitive cell. On its own mesh of k-points, that structure's gap is 1.6 eV in r²SCAN+U (a full calculation may find another magnetic order, and a gap that differs by about 1 eV).", "The SnF₂ in the mixture lies 4 meV per atom below a measured form, which is in space group C2/c (COD 1523455).", "Occupations of the d shells' natural orbitals, out of 1 for each spin, with U = 1 eV on Cr: Cr, majority 0.99 × 2, 0.98, 0.95, 0.18 and minority 0.13, 0.06, 0.05, 0.04 × 2.", "The electrons with a U may settle in several states, and this is the lowest that a search found in this cell.", "The band gap is indirect, from the zone-boundary point k = (0, 1, 0) to a point near k = (0.47, 0, −0.53). Both edges of the gap belong to the majority spin. The least direct gap within one spin lies at a point near k = (0.47, 0, −0.53). Here k is in the reciprocal axes of the conventional cell."]}, "run_times": {"relaxation_and_ground_state": ["The learned potential PET-OMat, first guess at the structure, which DFT may not use (12 atoms): 14 s on 4 vCPUs (AMD EPYC).", "r²SCAN+U single point, 9 runs (spin-polarised): from 9 s (12 atoms, 36 k-points, light settings) to 22 s (24 atoms, 24 k-points, light settings) on 4 vCPUs (AMD EPYC), summing to 2.0 min.", "r²SCAN+U single point, 7 runs (spin-polarised, light settings): from 7 s (24 atoms, 24 k-points) to 22 s (48 atoms, 16 k-points) on 16 vCPUs (AMD EPYC), summing to 74 s.", "r²SCAN+U search for the lowest filling of the orbitals, 2 runs (12 atoms, 16 k-points, spin-polarised, light settings): 9 to 10 s each on 4 vCPUs (AMD EPYC).", "r²SCAN+U relaxation, 5 runs (spin-polarised): from 15 s (12 atoms, 48 k-points, 8 steps) to 57 s (48 atoms, 64 k-points, 2 steps) on 16 vCPUs (AMD EPYC), summing to 2.3 min.", "r²SCAN+U single point with band energies, 3 runs (12 atoms, 256 k-points, spin-polarised): from 14 s (bands at 9 k-points) to 19 s (bands at 123 k-points) on 16 vCPUs (AMD EPYC), summing to 49 s.", "r²SCAN+U single point with band energies (12 atoms, 36 k-points, bands at 20 k-points, spin-polarised): 15 s on 4 vCPUs (AMD EPYC).", "r²SCAN+U+SOC single point with band energies (12 atoms, 36 k-points, bands at 20 k-points): 14 s on 16 vCPUs (AMD EPYC).", "Together these used 85 vCPU-minutes."]}}